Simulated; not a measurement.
{"formula": "YMgNi4", "space_group": "F-43m", "property": "plasma frequency and Fermi velocity", "method": {"name": "r²SCAN", "program": "The DFT code and BoltzTraP2 26.3.1", "known_error": "In our tests on 28 metals, its plasma frequencies missed the measured ones by 13% in the median and were mostly too high, most of all in the magnets Fe and FeSn, at 1.7 and 2.6 times the measured."}, "notes": ["BoltzTraP2 interpolated the bands from 104 irreducible k-points. The sums over the Fermi surface are at 300 K, without spin–orbit coupling. The plasma frequency is Drude's, unscreened. All electrons are taken to have one mean free path λ, which isn't calculated. Correlations that make electrons heavier are left out.", "These are the figures of the magnetic order that is given, and can change much with that order."], "caution": "The crystal's structure or ground state is in some doubt; see the notes after the results.", "values": {"plasma_frequency_eV": 3.61, "rms_fermi_velocity_1e5_m_per_s": 3.45, "resistivity_times_mean_free_path_1e-16_ohm_m2": 13.9, "spin_polarisation_of_current_percent": -26}, "structure": {"cell": {"a": 6.943}, "sites": [["Y", "4a", 0, 0, 0], ["Mg", "4c", 0.25, 0.25, 0.25], ["Ni", "16e", 0.6236, 0.6236, 0.6236]], "relaxed_in": "r²SCAN", "starting_structure": "a calculated one from the Materials Project"}, "ground_state": {"method": "r²SCAN", "program": "dft", "energy_above_hull_meV_per_atom": 0, "magnetic_order": "ferromagnetic", "kind_of_order_is_decided_in_this_method": false}, "notes_on_the_results": {"notes": ["The mean plasma frequency is 2.20 eV for the majority spin and 2.87 eV for the minority spin, which add in squares. In these sums the two spins have 0.23 and 0.35 states per eV and atom, with root-mean-square velocities of 3.33 and 3.52 × 10⁵ m/s. With one relaxation time, the current's spin polarisation is 26%, in favour of the minority spin.", "The remaining notes are on the crystal's structure and ground state.", "The magnetic order is undecided, since the lowest states are too close to rank with confidence. DFT often gives a metal weak moments that the real one lacks, so this one's may not be real."]}, "run_times": {"this_property": ["r²SCAN single point with band energies, 2 runs (6 atoms, 1,024 k-points, spin-polarised): 27 s (bands at 45 k-points) and 72 s (bands at 104 k-points) on 4 vCPUs.", "r²SCAN single point with band energies (6 atoms, 1,024 k-points, bands at 320 k-points, spin-polarised): 20 s on 16 vCPUs (AMD EPYC).", "BoltzTraP2, band interpolation and Boltzmann transport, 2 runs (6 atoms, 12 bands): 4 s (45 irreducible k-points) and 5 s (104 irreducible k-points) on 4 vCPUs (AMD EPYC).", "Together these used 13 vCPU-minutes."]}}